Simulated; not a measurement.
{"formula": "CaAg2GeS4", "space_group": "I222", "property": "infrared spectrum", "method": {"name": "r²SCAN, from the harmonic vibrations at Γ and the Born charges", "program": "dft", "known_error": "In our tests of r²SCAN on 200 measured infrared and Raman lines of 41 crystals, half of the frequencies were within 1.6% and nine in ten within 7%, soft ones worst, but no intensity was compared with a measurement."}, "notes": ["By symmetry, the optical modes are 4A, seen in Raman spectra alone; and 6B1 + 5B2 + 6B3, seen in both Raman and infrared spectra.", "Only a few kinds of bond are examined in naming a mode's motion, so it may also stretch others.", "The lines are at their harmonic, transverse frequencies. Stability away from Γ wasn't calculated. Intensities are areas, averaged over directions and for a mole of the formula as it's written. A relative one has the largest as 100, and is null where symmetry forbids the line. Brackets give the direction of the field that is absorbed. Only the main shares of the kinetic energy are given.", "The remaining notes are on the crystal's structure and ground state.", "r²SCAN puts Cu's and Ag's filled d levels too high, so such a compound's gap is typically 0.6 to 1.1 eV too narrow, and can close."], "structure": {"cell": {"a": 6.842, "b": 7.147, "c": 7.164}, "sites": [["Ag", "4g", 0, 0.2914, 0], ["Ca", "2b", 0.5, 0, 0], ["Ge", "2c", 0, 0, 0.5], ["S", "8k", 0.1866, 0.1817, 0.3225]], "relaxed_in": "r²SCAN", "starting_structure": "a calculated one, made by putting other elements into a structure from the Materials Project or the Crystallography Open Database and relaxing it with the learned potential PET-OMat"}, "values": {"infrared_active_lines": 17, "strongest_line_cm-1": 217, "its_intensity_km_per_mol": 422, "total_intensity_km_per_mol": 2338, "highest_polar_longitudinal_frequency_cm-1": 407, "lines": [{"frequency_cm-1": 52, "symmetry": "B2 (∥ b)", "relative_intensity": 2, "raman_active": true, "kinetic_energy": "Ag 53%, S 25%"}, {"frequency_cm-1": 53, "symmetry": "B3 (∥ a)", "relative_intensity": 2, "raman_active": true, "kinetic_energy": "Ag 85%"}, {"frequency_cm-1": 55, "symmetry": "B1 (∥ c)", "relative_intensity": 0, "raman_active": true, "kinetic_energy": "Ag 41%, Ca 25%, S 25%"}, {"frequency_cm-1": 66, "symmetry": "A", "relative_intensity": null, "raman_active": true, "kinetic_energy": "Ag 100%"}, {"frequency_cm-1": 75, "symmetry": "B3 (∥ a)", "relative_intensity": 14, "raman_active": true, "kinetic_energy": "Ca 74%"}, {"frequency_cm-1": 76, "symmetry": "B1 (∥ c)", "relative_intensity": 54, "raman_active": true, "kinetic_energy": "Ca 52%, Ge 18%, S 16%"}, {"frequency_cm-1": 93, "symmetry": "B1 (∥ c)", "relative_intensity": 0, "raman_active": true, "kinetic_energy": "Ag 79%"}, {"frequency_cm-1": 128, "symmetry": "B3 (∥ a)", "relative_intensity": 20, "raman_active": true, "kinetic_energy": "S 41%, Ag 29%, Ge 20%"}, {"frequency_cm-1": 170, "symmetry": "B1 (∥ c)", "relative_intensity": 16, "raman_active": true, "kinetic_energy": "S 79%", "motion": "turns GeS₄ groups"}, {"frequency_cm-1": 172, "symmetry": "B3 (∥ a)", "relative_intensity": 13, "raman_active": true, "kinetic_energy": "S 60%, Ge 21%"}, {"frequency_cm-1": 178, "symmetry": "B2 (∥ b)", "relative_intensity": 22, "raman_active": true, "kinetic_energy": "Ca 59%, Ge 26%, S 15%"}, {"frequency_cm-1": 183, "symmetry": "A", "relative_intensity": null, "raman_active": true, "kinetic_energy": "S 100%", "motion": "bends GeS₄ groups"}, {"frequency_cm-1": 217, "symmetry": "B2 (∥ b)", "relative_intensity": 100, "raman_active": true, "kinetic_energy": "S 65%, Ca 21%", "motion": "bends GeS₄ groups"}, {"frequency_cm-1": 218, "symmetry": "A", "relative_intensity": null, "raman_active": true, "kinetic_energy": "S 100%", "motion": "bends GeS₄ groups"}, {"frequency_cm-1": 237, "symmetry": "B2 (∥ b)", "relative_intensity": 12, "raman_active": true, "kinetic_energy": "S 97%", "motion": "turns GeS₄ groups"}, {"frequency_cm-1": 261, "symmetry": "B3 (∥ a)", "relative_intensity": 59, "raman_active": true, "kinetic_energy": "S 80%", "motion": "bends GeS₄ groups"}, {"frequency_cm-1": 263, "symmetry": "B1 (∥ c)", "relative_intensity": 53, "raman_active": true, "kinetic_energy": "S 72%, Ag 16%", "motion": "stretches Ag–S"}, {"frequency_cm-1": 356, "symmetry": "A", "relative_intensity": null, "raman_active": true, "kinetic_energy": "S 100%", "motion": "stretches Ge–S symmetrically"}, {"frequency_cm-1": 384, "symmetry": "B2 (∥ b)", "relative_intensity": 51, "raman_active": true, "kinetic_energy": "S 70%, Ge 30%", "motion": "stretches Ge–S antisymmetrically"}, {"frequency_cm-1": 386, "symmetry": "B1 (∥ c)", "relative_intensity": 59, "raman_active": true, "kinetic_energy": "S 71%, Ge 28%", "motion": "stretches Ge–S antisymmetrically"}, {"frequency_cm-1": 386, "symmetry": "B3 (∥ a)", "relative_intensity": 76, "raman_active": true, "kinetic_energy": "S 72%, Ge 28%", "motion": "stretches Ge–S antisymmetrically"}]}, "ground_state": {"method": "r²SCAN", "program": "dft", "energy_above_hull_meV_per_atom": 33, "magnetic_order": "none"}, "notes_on_the_results": {"notes": ["The Born charges, as means over directions and each element's atoms, are 1.08 for Ag, 2.68 for Ca, 2.81 for Ge and −1.91 for S. A line's dipole needn't follow from the mean Born charges, since their principal values run from 0.57 to 1.50 for Ag and from −2.50 to −1.46 for S."]}, "run_times": {"this_property": ["r²SCAN DFPT Γ-point phonons, permittivity and Born charges with their ground state (8 atoms, 5×5×5 k-mesh, further k-points of its own for the field's response): 30 s on 16 vCPUs (AMD EPYC)."]}}